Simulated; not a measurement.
{"property": "binding of a point defect to a dislocation", "host": "GaAs", "host_structure": "zinc-blende", "dislocation": "perfect 60° dislocation", "burgers_vector": "1/2⟨110⟩, 4.01 Å long", "line": "⟨110⟩", "glide_plane": "{111}", "core": "Ga core", "form": "glide set, with a 5/7 ring and a single period (rings as seen along the line)", "defect": "S in place of As", "series": ["Substitutes for As, and its vacancy, at the perfect 60° dislocation (Ga core) in GaAs, by defect", "S in place of As at the dislocations of GaAs, by dislocation"], "definition": "The defect's energy in the perfect crystal less that at its best place found at the core, each over the same cell without it, so that a positive value means attraction. The defect is defined by the atoms added and removed, and may take any shape. The main value has the Fermi level at the middle of each method's own gap, and on each side the charge that HSE06 makes stable there, among those found. The cores' own bands keep their filling.", "cell": "A periodic cell of 576 atoms, 16.0 Å long along the line, has two straight dislocations of opposite sign. Each lies 20 Å from the nearest other, and the cell was strained to cancel its mean stress, except along the line. They were begun undissociated, and the cell is too small for widely split partials. The two cores are chemically unlike, and can carry opposite charges, which shifts each one's electrostatic potential. One dislocation takes the defect.", "method": "Plane-wave PAW DFT in our DFT code, at 0 K, with no vibrations or spin–orbit coupling. Every run has a cutoff of 330 eV (the middle of its fade, and below the program's default for many elements), with our DFT code's larger frozen core for As, and Gaussian smearing of 0.01 eV. r²SCAN relaxed the structures, at its own lattice. The values in HSE06 and a dielectric-dependent r²SCAN hybrid (8.6% exact exchange, which is 1/ε∞ in r²SCAN) are single points on those. Each supercell's energy follows our DFT code's search for lower electronic states, magnetic ones included. The reference is a perfect supercell of 576 atoms with the same length along the line. Forces are under 0.02 eV/Å, at the k-point (¼, ¼, ¼). Charged cells have Kumagai and Oba's correction, with r²SCAN's static permittivity (a mean of 13.7), and the two cells are aligned by the potential at the atoms farthest from the cores. A charge counts only where our own test finds its carriers bound to the defect, and not spread through the cell or along a core. A carrier that only a hybrid's own relaxation would trap is missed.", "search": "At the core the learned potential PET-MAD made 57 relaxations, from unlike sites and from random leaps. At each charge of the main search another learned potential relaxed 36 starts. DFT relaxed 20 structures: the lowest of those and some sites picked for their strain or bonding, and at other charges its own lowest and some with a bond opened. The perfect crystal was searched likewise, with 3 in DFT.", "known_errors": "This kind of calculation missed its small check against measurements. In Si, r²SCAN binds neutral O 44% and neutral B 90% more strongly than measured, and neutral Au 53% more weakly, though measurements average over sites. A weaker check of sites, mostly against images of nitride alloys, passed with 9 of 10: in eight cases in GaN, AlN and diamond (four from one experiment) r²SCAN puts the solute on the observed side of the core, as its size alone would, and in GaN it picks the dislocation that gathers more Al, but not the one that gathers more Mg. Binding energies in other hosts, and the charge levels, are unchecked. In 15 repeats, a cell with 1.8 times the atoms changed r²SCAN's binding by 0.025 eV (3%) on average, and by up to 0.08 eV (20%) for a charged dopant in GaAs. In 5, a longer line changed it by 0.016 eV (1%) on average. In 29 random cases, two searches from different seeds, one twice as wide and neither with exchanges of atoms, gave main values within 0.05 eV in 25. For a vacancy and an interstitial in SiC they differed by 0.6 and 0.7 eV (19 and 66%). In 6 cases the energy at some charge differed by over 0.1 eV, so the other charges and the levels are less sure. On 67 bindings in 14 semiconductors, r²SCAN in VASP differed by 0.024 eV (2%) on average, and at most by 0.18 eV (43%), for Cu in InP. That leaves out five in which VASP ended in another spin state, and those in which it gave no value. In 58 tests of r²SCAN, PBEsol and RPBE on small cells, these settings gave forces within 0.5% of those at 600 eV with the default cores.", "doubts": ["A charged defect's binding here includes the electrostatic potential of a charged line, which depends on the distance to the other core, and in a real crystal on its screening."], "charge": {"at_the_core": 1, "in_the_perfect_crystal": 1}, "binding_energy_eV": {"r²SCAN": 0.38, "HSE06": 0.38, "dielectric-dependent r²SCAN hybrid": 0.39}, "agreement": "All find attraction. They span 0.01 eV, or 3% of their mean size.", "by_charge": {"+1": {"r²SCAN at the core": "4 Ga at 2.39–2.49 Å, 0.0 μB", "r²SCAN in the perfect crystal": "4 Ga at 2.49 Å, 0.0 μB", "binding_eV": {"r²SCAN": 0.38, "HSE06": 0.38}}, "0": {"r²SCAN at the core": "4 Ga at 2.40–2.43 Å, 1.0 μB", "r²SCAN in the perfect crystal": "leaves electrons in a band"}, "−1": {"r²SCAN at the core": "4 Ga at 2.38–2.43 Å, 0.0 μB", "r²SCAN in the perfect crystal": "leaves electrons in a band"}, "−3": {"r²SCAN at the core": "leaves electrons in a band", "r²SCAN in the perfect crystal": "not calculated"}}, "charge_levels": {"about": "Transitions between the charges that count, in eV above the perfect crystal's valence edge, so with no shallow, hydrogen-like ones. HSE06 has only the charges that r²SCAN makes stable in or near its gap, at the core or in the crystal. The core's are given only within the window in which the clean core stays neutral, as judged by the clean array's bands and by opening or forming a bond to trap two carriers, with like trials of one.", "r²SCAN": {"crystal's_gap": 0.96, "in_the_perfect_crystal": "none found", "window": [0.16, 0.72], "at_the_core": {"+1/−1": 0.55}, "binding_eV_with_the_Fermi_level_at_the_window's_ends": [0.38, 0.72]}, "HSE06": {"crystal's_gap": 1.36, "in_the_perfect_crystal": "none found", "window": [0.17, 1.08], "at_the_core": {"+1/−1": 0.79}, "binding_eV_with_the_Fermi_level_at_the_window's_ends": [0.38, 0.96]}}, "by_place": {"about": "r²SCAN's binding at each unlike place that it relaxed, with the charge +1 there and in the perfect crystal.", "columns": ["x from the core's middle (Å)", "y", "the clean site's volume (% over the crystal's)", "nearest atoms", "binding (eV)"], "rows": [[2.7, 3.2, -4.8, "4 Ga at 2.39–2.49 Å", 0.38], [-0.5, 3.2, -5.9, "4 Ga at 2.40–2.46 Å", 0.31], [-3.8, 3.0, -2.0, "4 Ga at 2.38–2.57 Å", 0.08], [-9.8, 9.5, 0.2, "4 Ga at 2.47–2.50 Å", -0.04, "between the dislocations"], [-2.2, -0.3, 2.1, "4 Ga at 2.33–2.74 Å", -0.12], [-0.4, -3.5, 15.2, "3 Ga at 2.38–2.48 Å", -0.22], [-0.6, 3.4, -5.9, "4 Ga at 2.39–2.42 Å", -0.51]]}, "structures_in_r²SCAN": {"about": "Of the main states. Atoms are given in Å from the guest, with z along the line, and at the core y normal to {111}. The crystal's nearest neighbours are 2.45 Å apart. A Löwdin charge depends on its basis, and suits only a comparison of the two places.", "clean_core": {"period_ang": 4.01, "in_8.02_ang_of_line": {"rings_of_3_4_5_or_7_atoms": {"5": 2, "7": 6}, "atoms_without_their_four_usual_neighbours": {"Ga bonded to 2 As and 1 Ga": 2, "Ga bonded to 3 As and 1 Ga": 2}}, "shortest_and_longest_bonds_ang": {"Ga–As": [2.38, 2.65], "Ga–Ga": [2.42, 2.42]}, "least_and_greatest_bond_angle_deg": [93, 143]}, "at_the_core": {"ang_from_the_core's_middle": 4.2, "side": "the extra half-plane's (compressed)", "clean_site's_Voronoi_volume_percent_over_the_crystal's": -4.8, "clean_site's_neighbours": {"Ga": 4}, "electron's_potential_energy_at_the_clean_site_over_the_far_atoms'_eV": 0.24, "nearest_atoms": "4 Ga at 2.39–2.49 Å", "ang_off_its_site": 0.03, "host_atoms_that_moved_over_0.3_bonds": 0, "Lowdin_charge_e": -0.09, "moment_added_to_the_cell_muB": 0.0, "charge_correction_eV": 0.06, "atoms": ["S 0.00 0.00 0.00", "Ga -1.00 0.87 -1.98", "Ga 2.30 0.70 -0.12", "Ga -0.61 -2.39 -0.20", "Ga -1.04 0.88 2.09", "As -3.24 0.04 -1.81", "Ga -2.91 -2.16 -0.92", "As 3.27 -0.23 1.86", "As 0.36 -3.38 1.76", "As -3.24 -0.03 2.14", "As -1.00 3.25 -1.90", "As 2.37 3.12 -0.04", "As 3.28 -0.24 -2.13", "As -1.01 3.26 2.07", "As 0.04 -0.03 -3.99", "As 0.04 -0.03 4.01", "As 0.36 -3.41 -2.24", "Ga 2.77 -2.66 1.72"]}, "in_the_perfect_crystal": {"nearest_atoms": "4 Ga at 2.49 Å", "ang_off_its_site": 0.0, "host_atoms_that_moved_over_0.3_bonds": 0, "Lowdin_charge_e": -0.1, "moment_added_to_the_cell_muB": 0.0, "charge_correction_eV": 0.06, "atoms": ["S 0.00 0.00 0.00", "Ga 2.34 0.83 0.00", "Ga -1.17 0.83 2.03", "Ga 0.00 -2.49 0.00", "Ga -1.17 0.83 -2.03", "As -1.15 3.27 1.99", "As -1.15 3.27 -1.99", "As 2.29 3.27 0.00", "As -3.47 -0.01 1.99", "As -3.47 -0.01 -1.99", "As 3.45 -0.01 -2.01", "As 3.45 -0.01 2.01", "As 1.16 -3.25 2.01", "As 1.16 -3.25 -2.01", "As -2.32 -3.25 0.00", "As 0.01 -0.01 4.00", "As 0.01 -0.01 -4.00"]}}, "run_times": ["r²SCAN relaxation of the host alone in the dipole's cell, with a search for lower electronic states, in our DFT code (576 atoms): 45 s on one H200.", "a search of a defect's sites and shapes, with the learned potential PET-MAD, 2 runs (576 atoms): 141 to 287 s each on 16 vCPUs (AMD EPYC).", "r²SCAN relaxation of the defect in the dipole's cell, with a search for lower electronic states, in our DFT code, 15 runs (576 atoms): 47 to 132 s each on one H200.", "r²SCAN relaxation of the defect in the dipole's cell, with a search for lower electronic states, in our DFT code, 5 runs (576 atoms): 52 to 79 s each on one H100.", "relaxations with a learned potential, and not DFT, 7 runs (576 atoms): 4 to 13 s each on one shared H100.", "r²SCAN relaxation of the host after the guest has left, in the dipole's cell, with a search for lower electronic states, in our DFT code, 2 runs (576 atoms): 52 to 56 s each on one H200.", "HSE06 single point of the defect in the dipole's cell, with a search for lower electronic states, in our DFT code, 2 runs (576 atoms): 91 to 96 s each on one H200.", "HSE06 single point of the host alone in the dipole's cell, with a search for lower electronic states, in our DFT code (576 atoms): 92 s on one H200.", "r²SCAN relaxation of carriers that the clean core traps, in the dipole's cell, with a search for lower electronic states, in our DFT code, 5 runs (576 atoms): 67 to 129 s each on one H100.", "r²SCAN relaxation of carriers that the clean core traps, in the dipole's cell, with a search for lower electronic states, in our DFT code (576 atoms): 73 s on one H200.", "dielectric-dependent r²SCAN hybrid single point of the defect in the dipole's cell, with a search for lower electronic states, in our DFT code (576 atoms): 122 s on one H200.", "dielectric-dependent r²SCAN hybrid single point of the host alone in the dipole's cell, with a search for lower electronic states, in our DFT code (576 atoms): 111 s on one H200.", "r²SCAN relaxation of the host alone in the perfect supercell, with a search for lower electronic states, in our DFT code (576 atoms): 41 s on one H100.", "r²SCAN relaxation of the defect in the perfect supercell, with a search for lower electronic states, in our DFT code, 3 runs (576 atoms): 45 to 90 s each on one H200.", "HSE06 single point of the defect in the perfect supercell, with a search for lower electronic states, in our DFT code (576 atoms): 91 s on one H200.", "HSE06 single point of the host alone in the perfect supercell, with a search for lower electronic states, in our DFT code (576 atoms): 87 s on one H200.", "dielectric-dependent r²SCAN hybrid single point of the defect in the perfect supercell, with a search for lower electronic states, in our DFT code (576 atoms): 111 s on one H200.", "dielectric-dependent r²SCAN hybrid single point of the host alone in the perfect supercell, with a search for lower electronic states, in our DFT code (576 atoms): 114 s on one H200."]}